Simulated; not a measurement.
{"formula": "Mg3(BO3)F3", "space_group": "P6_3/m", "property": "Seebeck coefficient against doping and temperature", "of": {"carriers": "electrons"}, "method": {"name": "Boltzmann equation at a constant relaxation time, on HSE06's bands with spin–orbit coupling, as our own script fitted them to its levels and r²SCAN's", "program": "The DFT code and BoltzTraP2 26.3.1", "known_error": "In our only tests with gaps over 1 eV in r²SCAN, on three oxides and TiCoSb, whose gaps reach 2.2 eV, it fell short of all 14 measured coefficients, typically by a third."}, "notes": ["BoltzTraP2 interpolated the bands from 80 k-points that symmetry leaves distinct, and misses further points near the edges by about 1 meV.", "Each mass is that of one parabolic band with as many electrons and the same conductivity or Seebeck coefficient.", "The values without an axis are for grains of all orientations side by side.", "While one sign of carrier conducts, the coefficient depends on how the relaxation time changes with energy, and not on its length. The second set of values has scattering in proportion to the density of states, which in doped crystals missed measurements by more, nearly always falling short, and sometimes had the wrong sign.", "The highest power factor is sought among the dopings of 10¹⁷ to 10²¹ per cm³ that give the coefficient the carriers' own sign, and leave the Fermi level within 0.5 eV of the gap.", "Doping only moves the Fermi level in the static crystal's bands, which is crude at 10²¹ per cm³. Phonon drag and polarons are left out, and whether the crystal can be so doped or so heated isn't calculated.", "The remaining notes are on the crystal's structure and ground state.", "The gap in r²SCAN is typically 20 to 30% too narrow, by our tests."], "caution": "Some of these results are doubtful; see the notes after them.", "structure": {"cell": {"a": 8.806, "c": 3.088}, "sites": [["Mg", "6h", 0.367, 0.0299, 0.25], ["B", "2c", "1/3", "2/3", 0.25], ["O", "6h", 0.1545, 0.6042, 0.25], ["F", "6h", 0.3, 0.2101, 0.25]], "relaxed_in": "r²SCAN", "starting_structure": "a calculated one from the Materials Project"}, "values": {"net_doping_per_cm3": [1e+18, 1e+19, 1e+20, 1e+21], "seebeck_coefficient_microvolt_per_K": {"300 K": [-407, -216, -70, null], "600 K": [-497, -301, -126, null], "900 K": [-550, -353, -168, null]}, "seebeck_coefficient_with_scattering_by_density_of_states_microvolt_per_K": {"300 K": [-358, -174, -46, null], "600 K": [-449, -256, -90, null], "900 K": [-501, -305, -126, null]}, "seebeck_coefficient_by_axis_microvolt_per_K": {"a": {"300 K": [-407, -216, -70, null], "600 K": [-496, -301, -125, null], "900 K": [-549, -352, -167, null]}, "c": {"300 K": [-408, -216, -70, null], "600 K": [-498, -302, -127, null], "900 K": [-551, -354, -170, null]}}, "conductivity_over_relaxation_time_1e18_per_ohm_m_s": {"300 K": [0.055, 0.55, 5.4, null], "600 K": [0.054, 0.54, 5.3, null], "900 K": [0.053, 0.53, 5.2, null]}, "conductivity_over_relaxation_time_by_axis_1e18_per_ohm_m_s": {"a": {"300 K": [0.048, 0.48, 4.7, null], "600 K": [0.047, 0.47, 4.6, null], "900 K": [0.046, 0.46, 4.5, null]}, "c": {"300 K": [0.069, 0.69, 6.7, null], "600 K": [0.068, 0.68, 6.7, null], "900 K": [0.067, 0.67, 6.6, null]}}, "fermi_level_above_the_conduction_band_bottom_eV": {"300 K": [-0.06, 0.01, 0.15, null], "600 K": [-0.17, -0.04, 0.13, null], "900 K": [-0.3, -0.12, 0.11, null]}, "conductivity_mass_in_electron_masses": {"300 K": [0.51, 0.51, 0.52, null], "600 K": [0.52, 0.52, 0.53, null], "900 K": [0.53, 0.53, 0.54, null]}, "seebeck_mass_in_electron_masses": {"300 K": [0.51, 0.51, 0.52, null], "600 K": [0.51, 0.51, 0.52, null], "900 K": [0.52, 0.52, 0.52, null]}, "highest_power_factor_over_relaxation_time_1e10_W_per_m_K2_s": {"300 K": 3.0, "600 K": 8.4, "900 K": 15}, "doping_at_that_power_factor_per_cm3": {"300 K": 3e+19, "600 K": 9e+19, "900 K": 2e+20}, "seebeck_coefficient_at_that_power_factor_microvolt_per_K": {"300 K": -130, "600 K": -136, "900 K": -134}, "gap_of_these_bands_eV": 7.59}, "ground_state": {"method": "r²SCAN", "program": "dft", "energy_above_hull_meV_per_atom": 0, "magnetic_order": "none"}, "notes_on_the_results": {"notes": ["The bands are r²SCAN's, corrected by a fit to HSE06's own levels at 50 k-points. Near the edges the fit misses a point that is left out of it by about 17 meV, on average.", "The bands have a gap of 7.59 eV, against a gap of 6.42 eV in r²SCAN with spin–orbit coupling.", "Within 0.3 eV of their bottom, the conduction bands have minima at Γ (one valley). Near the valence band's top the fit misses one of HSE06's own levels by 55 meV.", "A null Seebeck coefficient at one doping is where the Fermi level would lie over 0.5 eV beyond the gap, which wasn't calculated."]}, "run_times": {"this_property": ["r²SCAN+SOC single point with band energies, 5 runs (20 atoms, 72 k-points): from 8 s (bands at 12 k-points) to 17 s (bands at 73 k-points) on 16 vCPUs (AMD EPYC), summing to 51 s.", "Gaussian-process model of a hybrid's correction to the bands, 4 runs: 2 s each on 4 vCPUs (AMD EPYC), summing to 8 s.", "HSE06+SOC single point with band energies, 4 runs (20 atoms, 24 k-points, light settings): from 89 s (bands at 9 k-points) to 4.8 min (bands at 12 k-points) on 16 vCPUs, summing to 12 min.", "BoltzTraP2, band interpolation and Boltzmann transport (20 atoms, 12 bands, 80 irreducible k-points): 7 s on 4 vCPUs (AMD EPYC).", "BoltzTraP2, band interpolation and search for valleys (20 atoms, 12 bands, 80 irreducible k-points): 5 s on 4 vCPUs (AMD EPYC).", "Together these used 3.4 vCPU-hours."]}}